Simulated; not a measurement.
{"material": "amorphous SiO₂/largely crystalline HfO₂ with an oxide layer of 75% Sr and 25% Ga", "family": "dipole layers between amorphous silica and largely crystalline hafnia", "design": {"dopant": "Sr", "codopant": "Ga", "share": 25}, "added_cations_1e14_per_cm2": {"Ga": 1.81, "Sr": 5.44}, "method": "Learned potentials made this structure. NEP89 quenched the two films, and PET-MAD relaxed them, and then, with every mass set to 25 u, melted the middle of the stack at 5000 K, held it at 3200 K for 4.5 ps, cooled it to 1400 K in 9 ps and then to 100 K, and relaxed it. r²SCAN at 500 eV (PAW, Γ point, dipole correction) then relaxed it for up to 12 steps, towards 0.12 eV/Å. Atoms tagged 0 stayed where the potentials put them, and those tagged 2 moved as one body. The undoped stacks' and crystalline oxides' values were calculated beforehand in the DFT code, with the same PAW files. A threshold shift is the vacuum step of a blank, which is the same stack with a layer of HfO₂, less this stack's.", "check_against_measurements": "This method missed its check: for six elements, differences between mean shifts were 0.32 V off, where 0.25 was allowed and predicting no change gives 0.44. That supports a large change's direction, and not its size. The other quantities are unchecked. No measured shift was compared for Ga. Measured with Sr alone, in other stacks: the most negative of five caps of unknown dose (Kirsch et al., Applied Physics Letters, 2008), whose shifts were 0.25 to 0.6 V in size (Sivasubramani et al., VLSI Symposium 2007).", "limits": "There is no silicon channel, gate metal or fixed charge, and the layer was put at the interface by hand. The potentials have no explicit long-range electrostatics. PET-MAD's energies favour large dipoles more than r²SCAN's do, so it probably exaggerates differences between layers. The slab's free faces can set its gap. The melt's height is fixed by an assumed volume for each oxide, which the added thickness mostly repeats.", "note": "This is one small glass. Its step scatters from glass to glass by 0.6 to 1.2 V, depending on the layer, so only the mean of many is a prediction. A state's shares are as the DFT code divides it among the atoms, and another division would give other shares.", "zero_of_the_shifts": "The blank only adds HfO₂ to HfO₂, which should shift nothing, yet its vacuum step lies 0.26 ± 0.05 V from that of the stack with no layer, for an unknown cause. So the zero of these shifts is unsure by about that much, and those from the blank were mostly more negative than the measured ones.", "threshold_shift_of_all_cells_V": {"mean": -0.777, "standard_error": 0.074, "cells": 128, "mean_from_the_stack_with_no_layer": -0.512}, "r2SCAN": {"vacuum_step_hafnia_less_silica_eV": -1.607, "slab_gap_eV": 3.728, "highest_filled_state_shares": {"O": 0.95, "Si": 0.03, "Hf": 0.0, "Sr": 0.02, "Ga": 0.0}, "lowest_empty_state_shares": {"O": 0.4, "Si": 0.0, "Hf": 0.6, "Sr": 0.0, "Ga": 0.0}, "threshold_shift_V": 0.641, "largest_force_left_eV_per_angstrom": 0.101, "dopants": {"Ga": {"effective_coordination_number": 3.89, "oxygen_bond_angstrom": 1.856, "share_of_its_oxygens_on_Si": 0.25, "share_of_its_oxygens_on_Hf": 0.62}, "Sr": {"effective_coordination_number": 5.17, "oxygen_bond_angstrom": 2.536, "share_of_its_oxygens_on_Si": 0.65, "share_of_its_oxygens_on_Hf": 0.38}}, "Si_O_Si_bridges": 42, "oxygens_on_one_Si": 13, "O_O_bonds": 0}, "HSE06_on_that_structure": {"vacuum_step_hafnia_less_silica_eV": -1.749, "slab_gap_eV": 4.776}, "structure_from_the_learned_potentials": {"cell_angstrom": [10.5, 10.5, 29.0], "elements": "O Si Si Si O O O Si O O O O O O O Si O O Si Si O O Si O O Si O O Si O Si O Si O Si O O O Si O O O O O Si Si O O O Si O O O O Si O O Si O O O O O Si O Si O Si Si Si O O O O Hf O O O Hf Hf O Hf O Hf Hf O O Hf O O O O Hf O O O O Hf Hf O O O Hf O O Hf O O O O Hf O Hf Hf O O Hf Hf Hf O O O O O O O O O Hf O O Hf Hf Hf Hf O O O O Hf O O O O O O Sr Ga Sr O O Sr O O O Sr Sr Sr O Ga O", "tags": "00010101100101010011101101110001011110000001000010010101011110101100010112121211111222221212111212222222112122211212121121221211112122121122211111111111111111111", "positions_angstrom": [[7.743, 0.365, 5.598], [9.655, 6.299, 8.216], [7.18, 1.645, 6.473], [8.507, 6.908, 11.061], [1.966, 5.513, 5.8], [2.828, 3.796, 9.804], [10.245, 7.582, 7.431], [3.425, 2.87, 11.06], [0.647, 10.297, 10.66], [6.762, 8.245, 5.403], [7.498, 1.3, 8.051], [10.329, 2.435, 10.685], [8.402, 5.485, 7.566], [5.53, 8.266, 14.479], [0.429, 5.288, 8.138], [1.535, 8.998, 10.154], [3.124, 0.401, 6.824], [3.268, 7.054, 7.562], [0.836, 7.232, 11.752], [3.12, 5.257, 12.794], [7.016, 6.208, 11.309], [9.973, 4.476, 5.846], [5.417, 6.642, 11.231], [6.532, 10.022, 12.754], [5.882, 6.712, 7.39], [10.003, 7.689, 14.473], [8.384, 8.438, 11.577], [7.232, 10.291, 10.172], [1.796, 0.036, 7.694], [5.55, 1.588, 6.273], [4.544, 6.226, 8.148], [1.82, 5.96, 12.094], [3.195, 3.532, 8.24], [8.799, 6.789, 9.49], [1.49, 2.083, 16.185], [2.856, 3.687, 12.41], [8.791, 6.629, 14.303], [1.057, 1.199, 8.588], [6.973, 10.341, 8.6], [4.412, 6.795, 5.264], [4.245, 4.676, 7.766], [9.366, 8.758, 5.412], [4.045, 2.17, 8.349], [4.596, 5.669, 12.26], [7.913, 9.271, 5.992], [8.308, 4.665, 6.168], [7.144, 5.593, 5.365], [2.264, 9.379, 8.739], [2.36, 1.58, 11.027], [2.872, 6.86, 5.984], [5.365, 10.351, 8.242], [4.808, 6.453, 9.734], [7.734, 9.245, 7.641], [4.974, 2.628, 11.131], [6.051, 6.814, 5.779], [3.029, 5.48, 14.375], [7.751, 3.126, 6.142], [7.778, 9.932, 11.705], [0.576, 7.673, 10.141], [5.168, 8.137, 11.762], [0.339, 8.103, 13.085], [1.903, 3.441, 7.228], [9.839, 6.221, 11.738], [0.908, 4.65, 6.705], [2.122, 3.531, 16.331], [5.225, 9.08, 13.119], [0.64, 10.018, 6.723], [0.274, 8.526, 6.232], [4.538, 0.976, 7.391], [0.893, 1.379, 10.21], [1.712, 7.989, 5.594], [8.692, 0.632, 12.207], [7.394, 4.352, 16.007], [2.193, 5.729, 21.915], [10.118, 2.124, 19.492], [10.166, 2.234, 21.708], [4.006, 10.057, 13.516], [2.194, 9.23, 21.918], [4.754, 2.34, 19.654], [4.644, 5.598, 19.653], [6.017, 9.318, 18.186], [10.144, 5.814, 19.552], [0.806, 9.173, 18.074], [3.66, 9.228, 23.315], [6.324, 0.486, 22.213], [7.439, 2.237, 21.916], [4.911, 5.735, 21.731], [6.324, 7.484, 22.214], [8.401, 5.424, 18.589], [4.954, 0.482, 23.688], [3.588, 3.941, 19.449], [7.77, 3.986, 23.732], [9.925, 9.201, 19.584], [6.135, 3.971, 20.059], [0.363, 3.941, 20.001], [7.436, 9.235, 21.918], [10.487, 4.564, 15.022], [3.659, 2.228, 23.315], [8.916, 2.234, 23.296], [10.209, 7.484, 23.663], [7.768, 0.487, 23.731], [10.165, 5.733, 21.708], [3.658, 5.729, 23.313], [4.911, 9.234, 21.732], [0.886, 7.48, 20.053], [2.062, 0.249, 18.281], [2.511, 7.478, 23.732], [8.523, 9.189, 18.03], [2.512, 3.979, 23.731], [4.955, 7.48, 23.689], [1.08, 0.479, 22.196], [5.844, 5.702, 18.053], [2.114, 7.506, 18.218], [1.08, 3.979, 22.194], [3.363, 9.196, 17.927], [2.511, 0.478, 23.736], [7.132, 3.985, 17.906], [8.916, 5.733, 23.296], [1.572, 5.429, 15.898], [3.588, 0.64, 19.546], [10.21, 3.98, 23.664], [8.874, 7.498, 19.855], [10.207, 0.484, 23.664], [4.955, 3.982, 23.69], [6.027, 7.494, 20.087], [4.912, 2.236, 21.732], [5.901, 2.196, 17.99], [3.549, 7.334, 19.65], [4.678, 9.215, 19.593], [2.692, 0.962, 16.487], [2.194, 2.228, 21.918], [7.331, 7.336, 18.505], [1.079, 7.48, 22.194], [8.915, 9.233, 23.296], [7.317, 0.531, 18.393], [7.438, 5.734, 21.917], [0.768, 5.946, 17.913], [8.475, 2.498, 18.362], [7.77, 7.483, 23.73], [6.324, 3.984, 22.214], [10.165, 9.234, 21.708], [7.288, 0.262, 16.285], [0.877, 0.497, 20.022], [8.855, 0.46, 19.768], [0.673, 1.775, 17.697], [8.408, 3.542, 13.366], [4.756, 10.13, 15.937], [7.996, 9.036, 16.132], [0.216, 3.924, 12.512], [6.081, 0.518, 20.089], [2.253, 8.47, 11.519], [1.732, 10.347, 13.113], [0.686, 1.616, 14.879], [9.34, 9.147, 14.923], [3.147, 6.46, 16.922], [5.309, 6.177, 15.533], [8.776, 1.309, 14.516], [7.382, 2.623, 11.304], [0.679, 7.251, 15.492], [8.684, 4.816, 14.69], [7.216, 7.461, 16.534]]}, "structure_after_r2SCAN": {"cell_angstrom": [10.5, 10.5, 29.0], "elements": "O Si Si Si O O O Si O O O O O O O Si O O Si Si O O Si O O Si O O Si O Si O Si O Si O O O Si O O O O O Si Si O O O Si O O O O Si O O Si O O O O O Si O Si O Si Si Si O O O O Hf O O O Hf Hf O Hf O Hf Hf O O Hf O O O O Hf O O O O Hf Hf O O O Hf O O Hf O O O O Hf O Hf Hf O O Hf Hf Hf O O O O O O O O O Hf O O Hf Hf Hf Hf O O O O Hf O O O O O O Sr Ga Sr O O Sr O O O Sr Sr Sr O Ga O", "tags": "00010101100101010011101101110001011110000001000010010101011110101100010112121211111222221212111212222222112122211212121121221211112122121122211111111111111111111", "positions_angstrom": [[7.743, 0.365, 5.598], [9.655, 6.299, 8.216], [7.18, 1.645, 6.473], [8.535, 6.849, 11.052], [1.966, 5.513, 5.8], [2.821, 3.76, 9.806], [10.245, 7.582, 7.431], [3.415, 2.773, 11.021], [0.602, 10.219, 10.624], [6.762, 8.245, 5.403], [7.498, 1.3, 8.051], [10.199, 2.337, 10.587], [8.402, 5.485, 7.566], [5.546, 8.153, 14.403], [0.429, 5.288, 8.138], [1.522, 8.943, 10.117], [3.124, 0.401, 6.824], [3.268, 7.054, 7.562], [0.892, 7.139, 11.666], [3.154, 5.171, 12.715], [7.044, 6.156, 11.293], [9.973, 4.476, 5.846], [5.453, 6.584, 11.209], [6.567, 9.94, 12.742], [5.882, 6.712, 7.39], [10.1, 7.512, 14.416], [8.422, 8.372, 11.579], [7.253, 10.261, 10.169], [1.796, 0.036, 7.694], [5.55, 1.588, 6.273], [4.544, 6.226, 8.148], [1.888, 5.864, 11.956], [3.195, 3.532, 8.24], [8.785, 6.788, 9.474], [1.49, 1.823, 16.031], [2.915, 3.596, 12.386], [8.879, 6.468, 14.201], [1.057, 1.199, 8.588], [6.973, 10.341, 8.6], [4.412, 6.795, 5.264], [4.245, 4.676, 7.766], [9.366, 8.758, 5.412], [4.045, 2.17, 8.349], [4.647, 5.605, 12.244], [7.913, 9.271, 5.992], [8.308, 4.665, 6.168], [7.144, 5.593, 5.365], [2.264, 9.379, 8.739], [2.263, 1.552, 11.031], [2.872, 6.86, 5.984], [5.365, 10.351, 8.242], [4.821, 6.403, 9.729], [7.734, 9.245, 7.641], [4.956, 2.482, 11.056], [6.051, 6.814, 5.779], [3.025, 5.384, 14.291], [7.751, 3.126, 6.142], [7.812, 9.86, 11.695], [0.608, 7.591, 10.064], [5.194, 8.087, 11.697], [0.426, 7.946, 13.04], [1.903, 3.441, 7.228], [9.884, 6.138, 11.66], [0.908, 4.65, 6.705], [2.169, 3.251, 16.17], [5.249, 9.002, 13.061], [0.64, 10.018, 6.723], [0.274, 8.526, 6.232], [4.538, 0.976, 7.391], [0.821, 1.305, 10.192], [1.712, 7.989, 5.594], [8.74, 0.541, 12.194], [7.456, 4.044, 15.817], [2.192, 5.407, 21.708], [10.121, 1.811, 19.3], [10.165, 1.912, 21.502], [4.034, 9.978, 13.451], [2.193, 8.908, 21.711], [4.759, 2.035, 19.449], [4.635, 5.296, 19.421], [6.014, 9.019, 17.977], [10.146, 5.484, 19.355], [0.803, 8.866, 17.881], [3.659, 8.906, 23.108], [6.323, 0.164, 22.007], [7.438, 1.915, 21.709], [4.91, 5.413, 21.524], [6.323, 7.161, 22.007], [8.416, 5.087, 18.394], [4.954, 0.16, 23.481], [3.602, 3.628, 19.23], [7.769, 3.664, 23.525], [9.93, 8.884, 19.38], [6.135, 3.66, 19.852], [0.373, 3.621, 19.808], [7.436, 8.913, 21.712], [10.512, 4.336, 14.866], [3.658, 1.906, 23.109], [8.915, 1.912, 23.089], [10.208, 7.162, 23.456], [7.767, 0.164, 23.524], [10.164, 5.411, 21.502], [3.657, 5.407, 23.106], [4.91, 8.912, 21.525], [0.89, 7.16, 19.856], [2.056, -0.066, 18.079], [2.51, 7.156, 23.525], [8.522, 8.891, 17.861], [2.511, 3.657, 23.524], [4.954, 7.158, 23.482], [1.079, 0.157, 21.99], [5.877, 5.389, 17.846], [2.124, 7.204, 18.064], [1.078, 3.657, 21.987], [3.361, 8.881, 17.74], [2.51, 0.156, 23.53], [7.138, 3.666, 17.698], [8.915, 5.411, 23.089], [1.588, 5.146, 15.785], [3.599, 0.34, 19.32], [10.209, 3.658, 23.457], [8.885, 7.174, 19.652], [10.206, 0.161, 23.457], [4.954, 3.66, 23.483], [6.041, 7.176, 19.874], [4.911, 1.914, 21.526], [5.898, 1.879, 17.781], [3.551, 7.04, 19.507], [4.691, 8.902, 19.386], [2.649, 0.655, 16.283], [2.193, 1.905, 21.711], [7.356, 6.995, 18.305], [1.078, 7.158, 21.987], [8.914, 8.911, 23.089], [7.342, 0.23, 18.224], [7.437, 5.412, 21.71], [0.764, 5.637, 17.734], [8.48, 2.181, 18.173], [7.768, 7.161, 23.524], [6.323, 3.662, 22.008], [10.164, 8.911, 21.502], [7.318, 0.005, 16.13], [0.888, 0.186, 19.818], [8.872, 0.15, 19.595], [0.679, 1.501, 17.523], [8.431, 3.458, 13.158], [4.809, 10.045, 15.821], [7.996, 8.774, 15.95], [0.253, 3.826, 12.343], [6.09, 0.207, 19.893], [2.268, 8.41, 11.455], [1.728, 10.226, 13.097], [0.654, 1.42, 14.73], [9.433, 8.952, 14.865], [3.208, 6.058, 16.901], [5.291, 5.998, 15.375], [8.737, 1.268, 14.454], [7.441, 2.486, 11.141], [0.764, 7.027, 15.429], [8.717, 4.657, 14.529], [7.269, 7.168, 16.346]]}, "run_times": ["melt and quench of 2 cells with the learned potential PET-MAD, 64 runs (161 atoms): 2,079 to 7,228 s each on 4 vCPUs (AMD EPYC, Intel Xeon).", "r²SCAN relaxation, 128 runs (161 atoms): 100 to 903 s each on 16 vCPUs (AMD EPYC, Intel Xeon).", "HSE06 single point, 4 runs (161 atoms): 386 to 603 s each on 16 vCPUs (AMD EPYC)."]}